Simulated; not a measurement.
{"formula": "C16H15BrN2OS2", "space_group": "P-1", "property": "effective masses", "method": {"name": "r²SCAN+rVV10 without spin–orbit coupling or phonons, as the bare bands' conductivity masses, averaged over each edge's carriers at 300 K", "program": "The DFT code and BoltzTraP2 26.3.1"}, "notes": ["A carrier's mass is the harmonic mean over directions.", "The distance to the next band is the least at one k-point, among the states within 0.1 eV of the edge.", "A density-of-states mass gives the effective density of states at 300 K, and can lie under the conductivity mass where a band isn't parabolic.", "Values are capped at 50 mₑ. A heavier mass is only rough, and the interpolation's noise can make it far too light.", "Coordinates of k are in the reciprocal axes of the conventional cell.", "The remaining notes are on the crystal's structure and ground state.", "In a crystal of molecules, the gap in r²SCAN+rVV10 was typically 35 to 45% narrower than by G₀W₀ in our tests."], "values": {"electron_mass_mₑ": 3.8, "electron_masses_by_direction_mₑ": {"along a": 1.3, "at 19° from c": "over 50", "at 18° from the normal to the ac plane": "over 50"}, "electron_density_of_states_mass_mₑ": 4.9, "effective_density_of_conduction_states_at_300_K_per_cm3": 2.7e+20, "conduction_bottom_at": "zone-boundary point k = (0.5, −0.5, 0.5)", "distance_to_the_next_conduction_band_eV": 0.18, "hole_mass_mₑ": 17, "hole_masses_by_direction_mₑ": {"at 3° from a": 6.8, "at 12° from c": 48, "at 9° from the normal to the ac plane": "over 50"}, "hole_density_of_states_mass_mₑ": 8.3, "effective_density_of_valence_states_at_300_K_per_cm3": 6e+20, "valence_top_at": "Γ", "distance_to_the_next_valence_band_eV": 0.15}, "structure": {"cell": {"a": 6.129, "b": 11.605, "c": 11.835, "alpha": 109.92, "beta": 93.42, "gamma": 98.73}, "sites": [["C", "2i", 0.0123, 0.0733, 0.2116], ["C", "2i", -0.0064, 0.7095, 0.6858], ["C", "2i", 0.1081, 0.1985, 0.2397], ["C", "2i", 0.098, 0.581, 0.229], ["C", "2i", 0.1178, 0.3952, 0.045], ["C", "2i", 0.1263, 0.8335, 0.3519], ["C", "2i", 0.1789, 0.9578, 0.7397], ["C", "2i", 0.1874, 0.7411, 0.6404], ["C", "2i", 0.2185, 0.4818, 0.1567], ["C", "2i", 0.2294, 0.3054, 0.9754], ["C", "2i", 0.2693, 0.0034, 0.072], ["C", "2i", 0.2837, 0.8661, 0.6653], ["C", "2i", 0.4316, 0.4746, 0.1995], ["C", "2i", 0.4424, 0.2998, 0.0179], ["C", "2i", 0.4583, 0.6167, 0.8691], ["C", "2i", 0.4873, 0.902, 0.6191], ["H", "2i", 0.0491, 0.6013, 0.9881], ["H", "2i", 0.0623, 0.4238, 0.8191], ["H", "2i", 0.0801, 0.3875, 0.3367], ["H", "2i", 0.0707, 0.5759, 0.3177], ["H", "2i", 0.1489, 0.2402, 0.8883], ["H", "2i", 0.1652, 0.0222, 0.4508], ["H", "2i", 0.2581, 0.226, 0.2042], ["H", "2i", 0.2277, 0.0642, 0.0241], ["H", "2i", 0.2503, 0.055, 0.7598], ["H", "2i", 0.2868, 0.9139, 0.0067], ["H", "2i", 0.2941, 0.6225, 0.8342], ["H", "2i", 0.4244, 0.0465, 0.1323], ["H", "2i", 0.4391, 0.1709, 0.4429], ["H", "2i", 0.4691, 0.769, 0.0373], ["H", "2i", 0.5128, 0.5414, 0.286], ["O", "2i", 0.0928, 0.9761, 0.1373], ["N", "2i", 0.2313, 0.9534, 0.3893], ["N", "2i", 0.4225, 0.982, 0.3463], ["S", "2i", 0.1175, 0.2065, 0.6041], ["S", "2i", 0.2728, 0.7311, 0.2547], ["Br", "2i", 0.3206, 0.6086, 0.5435]], "relaxed_in": "r²SCAN+rVV10", "starting_structure": "a measured one from the Crystallography Open Database"}, "ground_state": {"method": "r²SCAN+rVV10", "program": "dft", "energy_above_hull_meV_per_atom": 266, "magnetic_order": "none"}, "notes_on_the_results": {"notes": ["Electrons, whose edge lies at the zone-boundary point k = (0.5, −0.5, 0.5): 1.31 mₑ along a, 78 at 19° from c and 150 at 18° from the normal to the ac plane, with a harmonic mean of 3.82. Their density-of-states mass, with all bands and valleys, is 4.87 mₑ. At the edge's own wavevector, the next band lies 0.20 eV higher. Among the states within 0.1 eV of the edge, that vertical distance falls to about 0.18 eV.", "Holes, whose edge lies at Γ: 6.79 mₑ at 3° from a, 47.9 at 12° from c and 120 at 9° from the normal to the ac plane, with a harmonic mean of 17.0. Their density-of-states mass, with all bands and valleys, is 8.29 mₑ. At the edge's own wavevector, the next band lies 0.22 eV lower. Among the states within 0.1 eV of the edge, that vertical distance falls to about 0.15 eV.", "The remaining notes are on the crystal's structure and ground state.", "Its volume ends 6% smaller than in the measured structure from which it began. The calculation leaves out thermal and zero-point expansion."], "on_the_method": {"known_error": "We have no test on crystals of molecules or on bands as narrow as its electrons' and holes', whose masses depend strongly on the functional, and whose real carriers often hop as small polarons."}}, "run_times": {"this_property": ["r²SCAN+rVV10 single point with band energies, 5 runs (74 atoms, 16 k-points): from 44 s (bands at 38 k-points) to 3.0 min (bands at 320 k-points) on 16 vCPUs, summing to 8.3 min.", "BoltzTraP2, band interpolation and Boltzmann transport (74 atoms, 7 bands, 540 irreducible k-points): 4 s on 4 vCPUs (Intel Xeon).", "Together these used 2.2 vCPU-hours."]}}